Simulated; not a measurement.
{"formula": "Ca4GaAl", "space_group": "F-43m", "property": "Bader charges", "method": {"name": "r²SCAN, with Bader's analysis of the density", "program": "our DFT code", "known_error": "In our tests on over 100 crystals, our DFT code's and VASP's mean charges of an element differed by 0.01 e in the median, and by about 0.3 e at most, in perchlorates, where our DFT code's match a calculation with all the electrons."}, "notes": ["Sites are numbered by element in the order of the structure's list, and are given only where an element's atoms differ by 0.05 e or more.", "A Bader charge is not an oxidation state: in a salt it's usually smaller, and in an alloy it also counts how the atoms share the space.", "Our own script averages the atoms' charges, and gives any maximum of the density on a bond between two like atoms of a non-metal or metalloid to those atoms.", "Electrons between the atoms, as in an electride, count as an atom's unless the density has a maximum there."], "caution": "The crystal's structure or ground state is in some doubt; see the notes after the results.", "structure": {"cell": {"a": 14.351}, "sites": [["Ca", "16e", 0.1027, 0.1027, 0.1027], ["Ca", "24f", 0.3055, 0, 0], ["Ca", "24g", 0.5523, 0.25, 0.25], ["Ga", "16e", 0.8904, 0.8904, 0.8904], ["Al", "16e", 0.3196, 0.3196, 0.3196]], "relaxed_in": "r²SCAN", "starting_structure": "a calculated one from the Alexandria database"}, "values": {"mean_charges_e": {"Ca": 1.15, "Ga": -2.77, "Al": -1.52}, "charges_of_unlike_sites_e": {"Ca1": 1.27, "Ca2": 1.0, "Ca3": 1.23}, "mean_basin_volumes_Å3": {"Ca": 19.8, "Ga": 54.3, "Al": 44.9}, "electrons_outside_the_atoms_per_formula_unit": 0.32}, "ground_state": {"method": "r²SCAN", "program": "our DFT code", "energy_above_hull_meV_per_atom": 39, "magnetic_order": "ferromagnetic", "kind_of_order_is_decided_in_this_method": false}, "notes_on_the_results": {"notes": ["The density has maxima away from the nuclei, whose 0.32 electrons per formula unit belong to no atom.", "The basins leave out 3% of the cell, where the density is under 0.001 electrons per bohr³ or belongs to no atom.", "The remaining notes are on the crystal's structure and ground state.", "DFT often gives a metal weak moments that the real one lacks, so this one's may not be real."]}, "run_times": {"this_property": ["Our DFT code, r²SCAN single point with Bader charges, 2 runs (24 atoms, 5×5×5 k-mesh, spin-polarised): 77 s to 2.5 min each on 16 vCPUs."]}}